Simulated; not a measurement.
{"formula": "Sr2CaPd", "space_group": "Cmcm", "property": "orbital make-up of the electronic states", "method": {"name": "r²SCAN, with Löwdin's projections of the states", "program": "our DFT code", "known_error": "In our tests on 61 crystals, our DFT code and VASP agreed within 0.05 eV on a centre and 1 point on a share nine times in ten, but another choice of orbitals often changes a share by 10 to 60% of itself, and typically moves a centre by 0.1 eV, or by 0.3 for an early metal's d and 0.7 for a metal's p."}, "notes": ["Our DFT code projects the states on free atoms' orbitals, made orthogonal by Löwdin's method, and our own script averages over energy, so counts and shares are approximate.", "A shell's centre is the mean energy of the middle 80% of its filled states, over all its element's atoms, and its marks are the means around their 10% and 90% points. Its count includes its share of the bonds, so a formally empty shell has one too.", "Energies are from the Fermi level, and states are counted down to −12 eV. A shell may have gaps between its marks, so its centre is a mean and needn't be a level. Weight in a distant band can pull a mark far out, and the centre too.", "Densities of states are of both spins, and are converged to about 5%, except beside narrow peaks and in dips. Those at the Fermi level are averaged over about 0.1 eV, so beside a steep edge they take in its tail.", "The rest of the states lies in shells that aren't named, such as most elements' outer s, or in no orbital, as between the atoms. Most metals' empty p shells aren't projected on, so their neighbours' counts and shares take in part of that weight.", "The empty d shells of Sr and Ca are projected on for the shares, and not for the counts.", "The d shells of Sr and Ca are wide enough to take in part of the neighbours' states, so their weight at the Fermi level can be too high."], "structure": {"cell": {"a": 4.171, "b": 13.822, "c": 10.277}, "sites": [["Sr", "8f", 0, 0.1434, 0.07], ["Ca", "4c", 0, 0.4065, 0.25], ["Pd", "4c", 0, 0.7604, 0.25]], "relaxed_in": "r²SCAN", "starting_structure": "a calculated one from the Alexandria database"}, "values": {"filled_shells": {"Pd 4d": {"electrons_per_atom": 9.7, "centre_eV": -2.9, "lower_mark_eV": -3.1, "upper_mark_eV": -2.7}}, "states_at_the_fermi_level_per_eV_per_atom": 0.51, "mean_states_per_eV_per_atom_in_ranges_from_the_fermi_level": {"−1.5 to 0 eV": 0.53, "−0.3 to 0 eV": 0.48, "0 to 0.3 eV": 0.92, "0 to 1.5 eV": 1.1}, "shares_at_the_fermi_level_percent": {"Sr 4d": 55, "Ca 3d": 15, "Pd 4d": 3, "the rest": 28}, "states_at_the_fermi_level_per_eV_per_atom_of_its_element": {"Sr 4d": 0.55, "Ca 3d": 0.3, "Pd 4d": 0.054}}, "ground_state": {"method": "r²SCAN", "program": "our DFT code", "energy_above_hull_meV_per_atom": 29, "magnetic_order": "none"}, "notes_on_the_results": {"notes": ["Within 1.5 eV of the Fermi level the density of states, per eV and atom and averaged over about 0.1 eV, is highest (1.32) at +1.30 eV. Within 1.5 eV of the Fermi level it is lowest (0.33) at the lower end of that range.", "The remaining notes are on the crystal's structure and ground state.", "Another structure of this formula, one from Alexandria in space group Pnma, lies 9 meV per atom below the crystal."]}, "run_times": {"this_property": ["Our DFT code, r²SCAN single point with density of states, 2 runs (8 atoms, 324 k-points, 2,023-point k-mesh for the density of states): 31 to 59 s each on 16 vCPUs.", "Of these, the runs added for the analysis of the shells (methods run: r²SCAN) used 8.3 vCPU-minutes.", "Of these, the runs added for the analysis of the Fermi level (methods run: r²SCAN) used 16 vCPU-minutes.", "A calculation may also rest on runs that weren't added for it."]}}